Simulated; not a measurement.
{"formula": "LuVO4", "space_group": "I4_1/amd", "property": "the optical frequencies, with the atoms that move in each", "method": {"name": "lattice dynamics at Γ, starting from the crystal as relaxed in vdW-DF2", "program": "VASP 6.6.1", "run_in": "vdW-DF2", "as_run": ["VASP calculated the vibrations at Γ from displacements in vdW-DF2, for the relaxed crystal."], "in_general": "The harmonic frequencies at the zone centre of the primitive cell are calculated in the ground state's own method and magnetic order, for a metal or an insulator. They leave out the longitudinal shift, anharmonicity and the rest of the zone, so they can't show that a crystal is stable. Against 15 or more crystals' measurements, r²SCAN's and HSE06's highest frequency was typically 2 or 3% off, more if soft. Our DFT code gives the force constants, or VASP the forces on displaced atoms, from which our own scripts take them. The scripts impose the crystal's symmetry and the acoustic sum rule, and find the modes."}, "notes": ["VASP calculated the vibrations at Γ from displacements in vdW-DF2, for the relaxed crystal."], "structure": {"origin_choice": 2, "cell": {"a": 7.165, "c": 6.386}, "sites": [["Lu", "4a", 0, 0.75, 0.125], ["V", "4b", 0, 0.25, 0.375], ["O", "16h", 0, 0.063, 0.2008]], "relaxed_in": "vdW-DF2", "starting_structure": "a measured one from the Crystallography Open Database"}, "values": {"lowest_optical_vibration_at_Γ_in_cm⁻¹": 98, "highest_vibration_at_Γ_without_the_longitudinal_shift_in_cm⁻¹": 857}, "notes_on_the_results": {"notes": ["Optical vibrations at Γ in cm⁻¹, each with the element that has the largest share of its kinetic energy: 98 (×2, 85% Lu), 101 (100% O), 105 (98% Lu), 152 (×2, 85% O), 167 (50% O), 172 (×2, 35% Lu), 183 (100% O), 225 (×2, 95% O), 236 (×2, 50% O), 252 (51% O), 257 (100% O), 305 (×2, 80% O), 344 (100% O), 355 (100% O), 379 (×2, 86% O), 423 (64% O), 428 (100% O), 466 (79% O), 744 (×2, 68% O), 775 (63% O), 786 (70% O), 798 (×2, 72% O), 839 (100% O), 857 (100% O). In a polar crystal these are the transverse frequencies.", "Each element's frequency in cm⁻¹, if one of its atoms moved in every primitive cell, all in step, with the other atoms held, as a root mean square over sites and directions: Lu 122, V 482 and O 474. The root mean square of all the frequencies at Γ, with the three acoustic ones as zero, is 437 cm⁻¹."]}, "run_times": {"this_calculation": ["VASP, vdW-DF2 forces in one displaced cell for Γ phonons, 8 runs (12 atoms, 5×5×5 k-mesh): 3.0 to 6.2 min each on 16 vCPUs (AMD EPYC), summing to 32 min."]}}